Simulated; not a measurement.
{"formula": "DyCuGe", "space_group": "P6_3mc", "property": "the elastic constants, and the bulk, shear and Young's moduli, in a hybrid", "method": {"name": "small strains in a hybrid, starting from the crystal as relaxed in r²SCANh", "program": "dft", "run_in": "r²SCANh", "as_run": ["The DFT code strained the relaxed crystal in r²SCANh. Its stresses are corrected for a coarse k-mesh by runs of r²SCAN. r²SCAN has next to no gap there, so a second coarse mesh checks that correction. With unscreened exchange a metal's shear constants may be further off."], "by_quantity": ["bulk modulus: r²SCANh, Hill's mean"], "in_general": "The crystal is strained slightly along each independent direction, in the hybrid that relaxed it and its own magnetic order. Each cell's atoms are relaxed on a coarse k-mesh, and r²SCAN's change of stress on a fine one corrects for that, except in a magnetic or correlated insulator, or where a strain nearly closes r²SCAN's gap. The moduli are Hill's means at 0 K. The DFT code relaxes the crystal and each strained cell's atoms, and gives the stresses. Our own scripts combine them and fit the constants.", "caveats": ["Those differ slightly, which adds to the error of any difference between the runs, and can by itself fail a check.", "Our PAW files hold the 4f electrons of Dy in the core, as those of a trivalent ion, so its 4f moments and levels are left out unless a method treats that shell by name."]}, "caution": "Some of these results are doubtful; see the notes after them.", "structure": {"cell": {"a": 4.216, "c": 7.284}, "sites": [["Dy", "2a", 0, 0, 0], ["Cu", "2b", "1/3", "2/3", 0.2244], ["Ge", "2b", "1/3", "2/3", 0.7723]], "relaxed_in": "r²SCANh", "starting_structure": "a calculated one from the Materials Project"}, "values": {"bulk_modulus_in_GPa": 93, "shear_modulus_in_GPa": 60, "Young's_modulus_in_GPa": 148}, "notes_on_the_results": {"notes": ["The DFT code strained the relaxed crystal in r²SCANh. Its stresses are corrected for a coarse k-mesh by runs of r²SCAN. r²SCAN has next to no gap there, so a second coarse mesh checks that correction. With unscreened exchange a metal's shear constants may be further off.", "Elastic constants in GPa (atoms relaxed under strains of about 2%, x along a and y in the plane of a and b): C₁₁ = 213, C₁₂ = 64.6, C₁₃ = 68.4, C₃₃ = 88.6, C₄₄ = 76.1.", "A polycrystal, by Hill's mean: bulk modulus 93.0 GPa, shear modulus 59.8 GPa, Young's modulus 148 GPa, Poisson's ratio 0.24.", "With 196 k-points on the coarse mesh in place of 144, the bulk and shear moduli are 93.2 and 60.4 GPa, and single strains' stiffnesses move by up to 3%.", "Held at r²SCANh's lattice and not its own, and with its atoms relaxed, r²SCAN gives a bulk modulus of 93.4 GPa and a shear modulus of 57.1 GPa."], "on_the_method": {"caveats": ["With 196 k-points on the coarse mesh in place of 144, the bulk and shear moduli are 93.2 and 60.4 GPa, and single strains' stiffnesses move by up to 3%."]}}, "run_times": {"this_calculation": ["r²SCAN relaxation in a fixed cell for the elastic constants, 5 runs (6 atoms, 2,560 k-points): from 36 s to 7.0 min (both of those: 4 steps) on 16 vCPUs, summing to 14 min.", "r²SCANh relaxation in a fixed cell for the elastic constants, 4 runs (6 atoms, 144 k-points, 4 steps): 1.9 to 9.1 min each on 16 vCPUs, summing to 21 min.", "r²SCAN single point for the elastic constants, 8 runs (6 atoms): from 15 s to 22 s (both of those: 196 k-points) on 4 vCPUs (Intel Xeon), summing to 2.5 min.", "r²SCAN single point for the elastic constants, 2 runs (6 atoms, 2,560 k-points): 74 to 77 s each on 4 vCPUs (Intel Xeon).", "r²SCAN single point for the elastic constants, 2 runs (6 atoms, 2,560 k-points): 40 to 83 s each on 16 vCPUs.", "r²SCANh single point for the elastic constants, 4 runs (6 atoms, 196 k-points): 56 s to 2.4 min each on 16 vCPUs (Intel Xeon), summing to 6.5 min.", "Together these used 12 vCPU-hours."]}}